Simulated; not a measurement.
{"formula": "TiTa4Se8", "space_group": "P6_3/mmc", "property": "relaxed structure and formation energy", "method": {"name": "r²SCAN", "program": "dft", "known_error": "On compounds other than oxides and halides in our tests, it missed measured formation enthalpies by 0.06 eV per atom and volumes by 1.6% on average. Its competing phases and elements may have used any of our builds. Put on one zero, their energies agreed within 0.13 meV per atom in nine of ten, but about one magnetic run in fifty ended in another state."}, "notes": ["A learned potential took the relaxation's first steps, and DFT finished it. No distortion of lower symmetry was looked for, except any that an order of spins or orbitals brings, so the crystal may be unstable against one.", "The values with spin–orbit coupling rest on a further run, with no atom moved and the spins started along c. All the others leave it out.", "The hull is built from a list of measured and predicted phases of these elements, in the same method. Most of those were relaxed by a learned potential and then loosely by DFT, which in a few left the potential's cell as it was.", "In our tests the cohesive energies of 22 transition metals missed by 0.4 eV per atom on average, and a compound carries its elements' errors in proportion.", "The states at the Fermi level are averaged over about 0.1 eV.", "A label such as Ta1 counts that element's sites, in the structure's order.", "The formation energy is relative to ω-Ti (lower in r²SCAN than its usual form), bcc Ta and trigonal Se.", "Our list of phases has no other structure of this formula, so none was compared.", "Without a U, r²SCAN can turn an insulating sulfide or selenide with moments into a metal, as r²SCAN did GaV₄S₈ in our tests, though most such metals had no gap in HSE06 either.", "r²SCAN can give a metal moments that are too large, or that the real one lacks, and can choose the wrong order."], "caution": "Some of these results are doubtful; see the notes after them.", "structure": {"cell": {"a": 6.927, "c": 13.1}, "sites": [["Ti", "2a", 0, 0, 0], ["Ta", "2b", 0, 0, 0.25], ["Ta", "6h", 0.4927, 0.9854, 0.25], ["Se", "4f", "1/3", "2/3", 0.1194], ["Se", "12k", 0.1683, 0.3366, 0.6238]], "relaxed_in": "r²SCAN", "before_relaxation": {"source": "a guess, made by putting other elements into another crystal's structure, and relaxing or resizing it with learned potentials", "space_group": "P6_3/mmc", "cell": {"a": 6.961, "c": 12.955}, "sites": [["Ti", "2a", 0, 0, 0], ["Ta", "2b", 0, 0, 0.25], ["Ta", "6h", 0.4938, 0.9876, 0.25], ["Se", "4f", "1/3", "2/3", 0.1197], ["Se", "12k", 0.1681, 0.3362, 0.622]]}}, "values": {"formation_energy_eV_per_atom": -1.048, "energy_above_hull_meV_per_atom": 0, "cohesive_energy_eV_per_atom": 5.41, "band_gap_eV": 0.0, "states_at_fermi_level_per_eV_per_atom": 0.34, "unenhanced_sommerfeld_coefficient_mJ_per_K2_per_mol_of_atoms": 0.8, "density_g_per_cm3": 8.56, "volume_Å3_per_atom": 20.94, "magnetic_order": "ferromagnetic", "kind_of_order_is_decided_in_this_method": false, "net_moment_μB_per_formula_unit": 0.8, "formation_energy_with_spin_orbit_eV_per_atom": -1.043, "band_gap_with_spin_orbit_eV": 0.0, "states_at_fermi_level_with_spin_orbit_per_eV_per_atom": 0.34, "dimensions_of_bonding": 3, "is_polar": false, "nearest_neighbours_Å": {"Ta–Se": 2.57, "Ti–Se": 2.59}, "neighbours": {"Ti": "6 Se at 2.59 Å and 2 Ta at 3.28 Å [TiSe₆ octahedron, angles 85 to 95°]", "Ta1": "6 Se at 2.61 Å, 2 Ti at 3.28 Å and 6 Ta at 3.46 Å [TaSe₆ trigonal prism]", "Ta2": "6 Se (2 at 2.57 and 4 at 2.62 Å) and 6 Ta (2 at 3.31, 2 at 3.46 and 2 at 3.61 Å) [TaSe₆ trigonal prism]", "Se1": "3 Ta at 2.57 Å", "Se2": "1 Ti at 2.59 Å and 3 Ta (1 at 2.61 and 2 at 2.62 Å)"}, "lowest_mixture_of_other_formulas": [{"formula": "TiTa3Se6", "space_group": "P6_322", "share_of_atoms": 0.769, "formation_energy_eV_per_atom": -1.06, "structure_is_by_analogy": true}, {"formula": "TaSe2", "space_group": "R3m", "share_of_atoms": 0.231, "formation_energy_eV_per_atom": -0.939, "structure_is_from": "the Materials Project"}], "energy_above_that_mixture_meV_per_atom": -16}, "notes_on_the_results": {"notes": ["Through its 6 Se, Ti shares faces with 2 Ta, and corners with 12 Ta. Through its 6 Se, Ta1 shares faces with 2 Ti, and edges with 6 Ta. Through its 6 Se, Ta2 shares edges with 6 Ta, and corners with 4 Ti.", "The relaxed crystal is itself among the listed phases, one built by analogy with a form of TiNb₄S₈.", "The magnetic order is undecided, since the lowest states are too close to rank with confidence.", "A distortion to a lower symmetry shifts atoms by up to 0.02 Å, which is averaged out in the structure that is given."]}, "run_times": {"relaxation_and_ground_state": ["The learned potential PET-MAD, first guess at the structure, which DFT may not use (26 atoms): 10 s on 4 vCPUs (Intel Xeon).", "r²SCAN single point, 2 runs (26 atoms, 32 k-points, spin-polarised): 82 s (light settings) and 2.0 min on 4 vCPUs (Intel Xeon).", "r²SCAN single point, 7 runs (spin-polarised): from 42 s (26 atoms, 75 k-points, light settings) to 3.0 min (52 atoms, 50 k-points, light settings) on 16 vCPUs, summing to 8.3 min.", "r²SCAN relaxation (26 atoms, 81 k-points, spin-polarised, 6 steps): 4.3 min on 16 vCPUs (Intel Xeon).", "r²SCAN single point (26 atoms, 75 k-points, light settings): 20 s on 4 vCPUs (Intel Xeon).", "r²SCAN single point, 15 runs (spin-polarised): from 18 s (26 atoms, 75 k-points, light settings) to 3.9 min (52 atoms, 84 k-points) on 16 vCPUs, summing to 19 min.", "r²SCAN relaxation, 3 runs (spin-polarised): from 46 s (26 atoms, 180 k-points, 2 steps) to 2.9 min (52 atoms, 54 k-points, 6 steps) on 16 vCPUs (Intel Xeon), summing to 5.0 min.", "r²SCAN single point with band energies (26 atoms, 180 k-points, bands at 113 k-points, spin-polarised): 2.1 min on 16 vCPUs (Intel Xeon).", "r²SCAN single point with density of states (26 atoms, 63 k-points, 504-point k-mesh for the density of states, spin-polarised): 96 s on 16 vCPUs (Intel Xeon).", "r²SCAN+SOC single point with density of states (26 atoms, 63 k-points, 504-point k-mesh for the density of states): 4.2 min on 16 vCPUs (Intel Xeon).", "Together these used 12 vCPU-hours."]}}